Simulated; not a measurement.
{"formula": "Y3Bi2Se", "space_group": "P-3m1", "property": "electric field gradients and quadrupole couplings", "method": {"name": "r²SCAN+rVV10", "program": "dft", "known_error": "In our tests on 74 crystals, 83 quadrupole couplings of various elements lay typically 10% from the measured ones, and within 25% four times in five, though small ones can be far off."}, "notes": ["The gradients are for atoms at rest. Vzz is the tensor's principal value of largest size. A coupling is the size of eQVzz/h, for the isotope's tabulated quadrupole moment Q (Stone, IAEA, INDC(NDS)-0833, 2021, and for Bi arXiv:2503.19488). A site's number counts its element's sites in the structure's order. The gradients are calculated with harder PAW data than usual, which can change the gradients at elements other than Bi by about a tenth.", "Spin–orbit coupling is left out, which can move the gradients at and beside Bi. In our tests it moved some heavy elements' by next to nothing, and Bi's in Bi₂Se₃ by over half."], "caution": "Some of these results are doubtful; see the notes after them.", "values": {"sites": {"Y1": {"Vzz_1e21_V_per_m2": 0.0}, "Y2": {"Vzz_1e21_V_per_m2": 0.53, "asymmetry": 0.0}, "Bi": {"Vzz_1e21_V_per_m2": 3.16, "asymmetry": 0.0, "Vzz_axis": "along c", "isotope": "209Bi", "quadrupole_coupling_size_MHz": 32.3, "highest_NQR_line_MHz": 5.38}, "Se": {"Vzz_1e21_V_per_m2": -5.09, "asymmetry": 0.0}}}, "structure": {"cell": {"a": 4.325, "c": 10.573}, "sites": [["Y", "1a", 0, 0, 0], ["Y", "2d", "1/3", "2/3", 0.3495], ["Bi", "2d", "1/3", "2/3", 0.8246], ["Se", "1b", 0, 0, 0.5]], "relaxed_in": "r²SCAN+rVV10", "starting_structure": "a calculated one from the Open Quantum Materials Database"}, "ground_state": {"method": "r²SCAN+rVV10", "program": "dft", "energy_above_hull_meV_per_atom": 18, "magnetic_order": "none"}, "notes_on_the_results": {"notes": ["By Löwdin's projections, Bi's p orbital along the axis of Vzz holds 1.33 electrons, and the two across it 1.32 each on average. These counts move charge from anions to cations, so they compare only between sites with like neighbours, and to about 0.03 electron. In our tests an imbalance of under 0.2 electron followed the gradient poorly.", "At Y1, Vzz is under 0.005 in size, and is counted as zero.", "At Y2 and Se, a coarser mesh of k-points may change the gradient by up to a quarter, or by 0.04 × 10²¹ V/m² where it is small."]}, "run_times": {"this_property": ["r²SCAN+rVV10 single point with electric field gradients, 2 runs (6 atoms, 800 eV cutoff): 18 s (1,125 k-points) and 38 s (2,888 k-points) on 16 vCPUs (AMD EPYC).", "r²SCAN+rVV10 single point (6 atoms, 576 k-points): 20 s on 4 vCPUs (AMD EPYC).", "Together these used 16 vCPU-minutes."]}}